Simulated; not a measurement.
{"formula": "ZnMn3O6", "space_group": "P2_1/c", "property": "effective masses", "method": {"name": "r²SCAN+U without spin–orbit coupling or phonons, as the bare bands' conductivity masses, averaged over each edge's carriers at 300 K", "program": "The DFT code and BoltzTraP2 26.3.1"}, "notes": ["A carrier's mass is the harmonic mean over directions.", "The distance to the next band is the least at one k-point, among the states within 0.1 eV of the edge.", "The moments are held in their order, which a real crystal may have lost at 300 K. Another order, even of nearly the same energy, can halve or double a heavy mass.", "These masses can depend strongly on the U, and with the same U two codes differed by a quarter in one of our tests. Real carriers in such a crystal may hop as small polarons, which are left out.", "The remaining notes are on the crystal's structure and ground state.", "In our tests on oxides, the gap in r²SCAN with a U missed measured ones by 0.5 eV on average, and was about as often too wide as too narrow.", "r²SCAN+U can choose the wrong magnetic order, or give one to a crystal that really has none."], "caution": "Some of these results are doubtful; see the notes after them.", "values": {"electron_mass_mₑ": 3.8, "electron_masses_by_direction_mₑ": {"along a": 2.8, "normal to the ab plane": 4.2, "along b": 5.1}, "electron_density_of_states_mass_mₑ": 5.5, "effective_density_of_conduction_states_at_300_K_per_cm3": 3.2e+20, "distance_to_the_next_conduction_band_of_its_spin_eV": 0.11, "hole_mass_mₑ": 5.4, "hole_masses_by_direction_mₑ": {"at 13° from the normal to the bc plane": 3.4, "at 13° from c": 7.0, "along b": 8.9}, "hole_density_of_states_mass_mₑ": 12, "effective_density_of_valence_states_at_300_K_per_cm3": 1e+21, "distance_to_the_next_valence_band_of_its_spin_eV": 0.0}, "structure": {"cell": {"a": 4.879, "b": 5.068, "c": 9.366, "beta": 119.34}, "sites": [["Zn", "2a", 0, 0, 0], ["Mn", "2d", 0.5, 0, 0.5], ["Mn", "4e", 0.2154, 0.047, 0.7044], ["O", "4e", 0.1429, 0.1399, 0.3023], ["O", "4e", 0.2256, 0.6868, 0.0449], ["O", "4e", 0.4339, 0.2703, 0.6237]], "relaxed_in": "r²SCAN+U (U = 1.7 eV on Mn)", "starting_structure": "a calculated one from the Alexandria database"}, "ground_state": {"method": "r²SCAN+U", "program": "dft", "energy_above_hull_meV_per_atom": 90, "magnetic_order": "antiferromagnetic"}, "notes_on_the_results": {"notes": ["Two bands of one spin meet at the valence top, to within 5 meV.", "The gap of these bands, 1.14 eV, is well under HSE06's, 2.47, but HSE06 can overstate the gaps of such compounds, so either may be the nearer.", "The magnetic cell is twice as large as the crystal's primitive cell. That folds the bands, so the next band can be the same one, brought from another wavevector.", "The remaining notes are on the crystal's structure and ground state.", "The crystal's relaxation moved far from the starting structure."], "on_the_method": {"known_error": "We have no test on magnets or on bands as narrow as its electrons' and holes', whose masses depend strongly on the functional and the U, and whose real carriers often hop as small polarons."}}, "run_times": {"this_property": ["r²SCAN+U single point with band energies, 9 runs (40 atoms, 112 k-points, spin-polarised): from 17 s (bands at 1 k-point) to 3.0 min (bands at 262 k-points) on 16 vCPUs (AMD EPYC), summing to 16 min.", "BoltzTraP2, band interpolation and Boltzmann transport (40 atoms, 12 bands, 613 irreducible k-points): 23 s on 4 vCPUs (Intel Xeon).", "Together these used 4.4 vCPU-hours."]}}